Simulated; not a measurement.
{"formula": "Ag3WO3F3", "space_group": "R3", "property": "band gap under pressure", "method": {"name": "r²SCAN, from cells of slightly less and more volume with the shape and atoms relaxed, at 0 K", "program": "dft", "known_error": "In our tests of r²SCAN on nine mostly stiff crystals without moments, the gap's dE/d ln V was on average 1.0 eV from the measured one and its dE/dP 7 meV per GPa, though a soft crystal's error per GPa can be many times that."}, "notes": ["The slopes leave out spin–orbit coupling, which can change them.", "The remaining notes are on the crystal's structure and ground state.", "r²SCAN puts Cu's and Ag's filled d levels too high, so such a compound's gap is typically 0.8 to 1.5 eV too narrow, and can close."], "caution": "Some of these results are doubtful; see the notes after them.", "structure": {"cell": {"a": 5.949, "c": 13.728}, "sites": [["Ag", "3a", 0, 0, 0], ["Ag", "3a", 0, 0, 0.2253], ["Ag", "3a", 0, 0, 0.4865], ["W", "3a", 0, 0, 0.7554], ["O", "9b", 0.0261, 0.2817, 0.8123], ["F", "9b", 0.0957, 0.6925, 0.3183]], "relaxed_in": "r²SCAN", "starting_structure": "a calculated one, made by putting other elements into a structure from the Materials Project or the Crystallography Open Database and relaxing it with the learned potential PET-OMat"}, "values": {"gap_slope_with_pressure_meV_per_GPa": -13.7, "gap_slope_with_log_volume_eV": 0.7, "least_direct_gap_slope_with_log_volume_eV": 1.04, "hydrostatic_bulk_modulus_GPa": 51.3}, "ground_state": {"method": "r²SCAN", "program": "dft", "energy_above_hull_meV_per_atom": 0, "band_gap_eV": 1.95, "band_gap_with_spin_orbit_eV": 1.88, "magnetic_order": "none"}, "notes_on_the_results": {"notes": ["With 2% less and more volume (steps of 0.02 in ln V), and the shape and atoms relaxed, the pressure changes by +1.06 and −0.99 GPa, which is a bulk modulus of 51.3 GPa. Each 1% of volume changes a by 0.07% and c by 0.85%.", "The r²SCAN gap changes by −14 meV when squeezed and by +14 meV when stretched, so dE/d ln V is 0.70 eV and dE/dP is −13.7 meV per GPa.", "The least direct gap changes by −23 meV when squeezed and by +18 meV when stretched, so its dE/d ln V is 1.04 eV and its dE/dP is −20.4 meV per GPa.", "A slope of under 1 eV in the volume is within the method's error, so even its sign is unsure.", "The remaining notes are on the crystal's structure and ground state.", "The crystal's relaxation moved far from the starting structure."]}, "run_times": {"this_property": ["r²SCAN relaxation in a fixed cell, 5 runs (10 atoms, 7×7×7 k-mesh): from 13 s (1 step) to 21 s (7 steps) on 16 vCPUs (AMD EPYC), summing to 84 s.", "r²SCAN single point with band energies, 3 runs (10 atoms, 4×4×4 k-mesh, bands at 45 k-points): 14 to 15 s each on 4 vCPUs (AMD EPYC), summing to 43 s.", "Together these used 25 vCPU-minutes."]}}